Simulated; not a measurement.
{"formula": "MnFe6Ge6", "space_group": "P6/mmm", "property": "phonon spectrum", "method": {"name": "harmonic phonons by finite displacements in r²SCAN", "program": "The DFT code for the forces and phonopy 4.13 for the interpolation, with our own scripts for the force constants and sums", "known_error": "In our tests on crystals that r²SCAN makes magnetic metals, the highest optical frequency at Γ, without any longitudinal shift, was typically 4% from the measured one and at worst 19% (12 crystals), but it gave a stable ferromagnet (hcp Co) a large imaginary mode in two programs."}, "notes": ["The force constants are from frozen waves at 8 distinct wavevectors, on a superlattice that is at least 16 Å across.", "The k-mesh stands for a supercell 40 Å across, and not the 48 or more that we aim at in a metal, to keep within our limits on one calculation's memory and time.", "The electrons are smeared by 0.15 eV, which weakens any anomaly that comes from the Fermi surface.", "The sums over the modes are given whether or not the crystal survives to each temperature, and leave out anharmonicity, thermal expansion, the electrons' part and the spins' part.", "The k-points can move a metal's low modes far: in our tests a denser mesh raised one by half in one metal, and made a large imaginary one real in another.", "An instability that the Fermi surface causes between the calculated wavevectors could be missed, as could a weak one to a uniform strain.", "The Debye temperature is that of a Debye spectrum with the same mean frequency, and can lie far from the usual one, which rests on the sound waves.", "The dispersion's lines are in the reciprocal axes of the conventional cell, and run from Γ up to the wave that doubles the primitive cell. A point with * is interpolated, which is least sure for the lowest branches, and can make a real mode imaginary.", "The remaining notes are on the crystal's structure and ground state.", "r²SCAN puts the magnetic metals Cr, Fe and Co too low in energy beside many of their compounds, so one that has been made can seem unstable, most of all where that element is among its competing phases.", "r²SCAN can give a metal moments that are too large, or that the real one lacks, and can choose the wrong order."], "values": {"has_imaginary_modes": false, "highest_frequency_cm-1": 333, "optical_frequencies_at_gamma_cm-1": [66, 75, 75, 104, 104, 130, 130, 131, 131, 149, 149, 162, 168, 168, 174, 174, 187, 187, 189, 191, 204, 208, 216, 216, 223, 236, 242, 256, 256, 269, 269, 272, 272, 300, 316, 333], "frequencies_at_zone_boundary_cm-1": {"A": [45, 45, 55, 55, 94, 100, 100, 115, 125, 134, 134, 146, 146, 146, 146, 150, 150, 151, 179, 179, 184, 184, 194, 200, 203, 204, 217, 247, 247, 249, 249, 263, 263, 266, 266, 290, 308, 318, 326], "M": [54, 80, 86, 97, 101, 117, 124, 125, 125, 133, 140, 142, 145, 146, 158, 159, 160, 163, 163, 177, 187, 196, 199, 207, 216, 219, 221, 225, 228, 232, 250, 253, 261, 273, 274, 276, 287, 300, 313], "L": [77, 85, 94, 103, 105, 115, 115, 122, 132, 132, 141, 142, 146, 152, 154, 155, 162, 163, 173, 175, 187, 188, 195, 213, 218, 219, 221, 228, 229, 242, 245, 246, 249, 253, 259, 284, 299, 301, 313]}, "dispersion_cm-1": {"(ζ, 0, 0)": {"ζ = 0": [0, 0, 0, 66, 75, 75, 105, 105, 130, 130, 131, 131, 149, 149, 162, 168, 168, 174, 174, 187, 187, 189, 191, 204, 208, 216, 216, 223, 236, 242, 256, 256, 269, 269, 272, 272, 300, 316, 333], "ζ = 1/4": [44, 59, 73, 80, 87, 104, 117, 122, 122, 133, 134, 137, 139, 140, 162, 167, 171, 172, 172, 183, 183, 190, 194, 202, 203, 208, 213, 232, 245, 251, 255, 257, 261, 262, 269, 274, 297, 309, 326], "ζ = 1/2": [54, 80, 86, 97, 101, 117, 124, 125, 125, 133, 140, 142, 145, 146, 158, 159, 160, 163, 163, 177, 187, 196, 199, 207, 216, 219, 221, 225, 228, 232, 250, 253, 261, 273, 274, 276, 287, 300, 313]}, "(ζ, ζ, 0)": {"ζ = 0": [0, 0, 0, 66, 75, 75, 105, 105, 130, 130, 131, 131, 149, 149, 162, 168, 168, 174, 174, 187, 187, 189, 191, 204, 208, 216, 216, 223, 236, 242, 256, 256, 269, 269, 272, 272, 300, 316, 333], "ζ = 1/3*": [52, 75, 75, 101, 118, 118, 119, 123, 123, 127, 140, 140, 147, 147, 158, 165, 165, 168, 185, 185, 190, 192, 196, 196, 204, 204, 215, 215, 226, 232, 256, 256, 275, 275, 275, 283, 283, 299, 299], "ζ = 1/2": [54, 80, 86, 97, 101, 117, 124, 125, 125, 133, 140, 142, 145, 146, 158, 159, 160, 163, 163, 177, 187, 196, 199, 207, 216, 219, 221, 225, 228, 232, 250, 253, 261, 273, 274, 276, 287, 300, 313]}, "(0, 0, ζ)": {"ζ = 0": [0, 0, 0, 66, 75, 75, 105, 105, 130, 130, 131, 131, 149, 149, 162, 168, 168, 174, 174, 187, 187, 189, 191, 204, 208, 216, 216, 223, 236, 242, 256, 256, 269, 269, 272, 272, 300, 316, 333], "ζ = 1/4*": [25, 25, 58, 69, 69, 83, 102, 102, 132, 132, 135, 135, 149, 149, 150, 160, 160, 176, 176, 183, 186, 186, 192, 203, 204, 206, 220, 227, 227, 259, 259, 265, 265, 268, 268, 274, 308, 313, 331], "ζ = 1/2": [45, 45, 55, 55, 94, 100, 100, 115, 125, 134, 134, 146, 146, 146, 146, 150, 150, 151, 179, 179, 184, 184, 194, 200, 203, 204, 217, 247, 247, 249, 249, 263, 263, 266, 266, 290, 308, 318, 326]}}, "density_of_states": {"bin_width_cm-1": 20, "percent_of_modes": [0, 0, 1, 4, 6, 6, 11, 12, 9, 9, 9, 5, 10, 7, 3, 5, 1]}, "mean_frequency_cm-1": 184, "mean_frequency_by_element_cm-1": {"Mn": 99, "Fe": 218, "Ge": 165}, "debye_temperature_of_the_mean_frequency_K": 354, "widest_gap_cm-1": 0, "zero_point_energy_meV_per_atom": 34.3, "vibrational_free_energy_meV_per_atom": {"50 K": 34, "100 K": 31, "200 K": 15, "298 K": -12, "600 K": -137, "1000 K": -363}, "vibrational_entropy_J_per_K_mol_atoms": {"50 K": 2.3, "100 K": 9.1, "200 K": 21.8, "298 K": 30.7, "600 K": 47.5, "1000 K": 60.1}, "isochoric_heat_capacity_J_per_K_mol_atoms": {"50 K": 5.6, "100 K": 14.5, "200 K": 21.3, "298 K": 23.2, "600 K": 24.5, "1000 K": 24.8}, "isochoric_specific_heat_at_298_K_J_per_g_K": 0.365, "mean_on_site_force_constant_N_per_m": {"Mn": 36, "Fe": 169, "Ge": 130}, "rms_displacement_along_one_axis_at_298_K_Å": {"Mn": 0.136, "Fe": 0.067, "Ge": 0.077}, "rms_displacement_along_one_axis_at_0_K_Å": {"Mn": 0.059, "Fe": 0.039, "Ge": 0.04}, "rms_displacement_by_axis_at_298_K_Å": {"Mn": {"c": 0.141, "perpendicular to c": 0.133}, "Fe": {"c": 0.067, "perpendicular to c": 0.067}, "Ge": {"c": 0.07, "perpendicular to c": 0.08}}}, "structure": {"cell": {"a": 5.012, "c": 8.121}, "sites": [["Mn", "1a", 0, 0, 0], ["Fe", "6i", 0.5, 0, 0.2484], ["Ge", "2c", "1/3", "2/3", 0], ["Ge", "2d", "1/3", "2/3", 0.5], ["Ge", "2e", 0, 0, 0.3383]], "relaxed_in": "r²SCAN", "starting_structure": "a calculated one, made by putting other elements into a structure from the Materials Project or the Crystallography Open Database and relaxing it with the learned potential PET-OMat"}, "ground_state": {"method": "r²SCAN", "program": "dft", "energy_above_hull_meV_per_atom": 37, "magnetic_order": "ferromagnetic"}, "notes_on_the_results": {"notes": ["The zone's boundary is listed only where a wave doubles the cell. The softest mode there has 56% of its kinetic energy on Ge and 44% on Fe, and moves the atoms mostly perpendicular to c. Ge moves furthest.", "The spectrum has no gap wider than 6 cm⁻¹.", "The forces are those of its calculated ferromagnetic order at 0 K."]}, "run_times": {"this_property": ["r²SCAN single point (13 atoms, 384 k-points, spin-polarised): 80 s on 4 vCPUs (Intel Xeon).", "r²SCAN single point, 52 runs (spin-polarised): from 39 s (13 atoms, 384 k-points) to 18 min (52 atoms, 96 k-points) on 16 vCPUs, summing to 5.5 h.", "phonopy, phonon spectrum and thermal properties from given force constants (13 atoms): 3 s on 4 vCPUs (AMD EPYC).", "phonopy, phonon density of states from given force constants (13 atoms): 3 s on 4 vCPUs (AMD EPYC).", "phonopy, phonon dispersion from given force constants (13 atoms): 2 s on 4 vCPUs (AMD EPYC).", "Together these used 88 vCPU-hours."]}}